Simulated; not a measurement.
{"formula": "Ba6RhAu", "space_group": "C2/m", "property": "optical response and colour of a metal", "method": {"name": "r²SCAN+rVV10", "program": "dft", "known_error": "In our tests on 21 metals, its reflectance near 633 nm missed the measured one by 4 percentage points in the median, but by 19 to 28 in copper, TiN and AuAl₂, and in an earlier test by 38 in VN."}, "notes": ["The spectrum is that of independent particles, without local fields or spin–orbit coupling. The free electrons' damping isn't calculated, but taken as 0.1 eV. The transitions between bands are smeared by 0.1 eV, and their lifetimes, which would smooth peaks and dips, are left out.", "A reflectance is a flat surface's at normal incidence, and the colour is that of its mirror reflection in daylight. They and ε are means over polarisations. The film is free-standing and has that mean ε, and the sunlight is AM1.5G. The sphere is far smaller than the wavelength, and a value for a range is a mean over photon energy. The dip is the lowest clear local minimum from 390 to 750 nm, and its place is only rough.", "Local fields would change ε most for light polarised perpendicular to its layers.", "The lowest plasmon is taken as the first energy at which ε₁ rises through zero with an ε₂ under 2, or under 5 if that zero is sharp. The strongest peak of energy loss can lie far higher."], "values": {"unscreened_plasma_energy_of_free_electrons_eV": 2.04, "least_unscreened_plasma_energy_over_polarisations_eV": 1.59, "polarisation_of_plasmon_and_onset": "in the direction in which the crystal conducts best", "lowest_plasmon_eV": 4.75, "interband_onset_eV": null, "width_of_clear_window_above_plasmon_eV": 0.0, "reflectance_percent": {"450 nm": 46, "550 nm": 46, "633 nm": 52, "650 nm": 53}, "permittivity_at_633_nm": {"ε1": -4.0, "ε2": 10}, "dip_in_reflectance": {"wavelength_nm": 470, "reflectance_percent": 45}, "interband_ε2": {"0.5 eV": 41, "0.75 eV": 28, "1 eV": 24, "1.25 eV": 18, "1.5 eV": 15, "2 eV": 9.8, "3 eV": 6.0, "5 eV": 2.2}, "plasmonic_quality_−ε1/ε2_at_633_nm": 0.39, "colour_CIELAB": {"L*": 75, "a*": 4, "b*": 2, "C*": 5}, "sunlight_absorbed_by_an_opaque_piece_percent": 47, "daylight_through_a_10_nm_film_percent": 45, "width_of_hyperbolic_range_eV": 0.0, "absorption_of_a_small_sphere_in_water_um2_per_um3": {"400 to 700 nm": 35, "700 to 1350 nm": 8.8}, "mean_interband_ε2_from_800_to_2500_nm": 23}, "structure": {"cell": {"a": 7.833, "b": 13.593, "c": 7.807, "beta": 107.62}, "sites": [["Ba", "4i", 0.2477, 0, 0.7659], ["Ba", "8j", 0.2305, 0.1569, 0.2427], ["Rh", "2a", 0, 0, 0], ["Au", "2d", 0, 0.5, 0.5]], "relaxed_in": "r²SCAN+rVV10", "starting_structure": "a calculated one from the Open Quantum Materials Database"}, "ground_state": {"method": "r²SCAN+rVV10", "program": "dft", "energy_above_hull_meV_per_atom": 4, "magnetic_order": "none"}, "notes_on_the_results": {"notes": ["The free electrons' plasma energy is 2.04 eV (2.3 at 8° from c, 2.1 nearly perpendicular to the bc plane and 1.6 along b). The plasmon is given for light polarised in the direction in which the crystal conducts best. With the transitions between bands, the lowest plasmon lies at 4.75 eV, where that polarisation's ε₁ rises through zero and ε₂, with the free electrons' part, is 1.7.", "Up to 8 eV, the mean ε₂ of the transitions between bands has a local peak of 2.6 at 5.6 eV. For light polarised in the direction in which the crystal conducts best, the ε₂ of the transitions between bands is already over 1 at 0.3 eV, the lowest energy that is looked at, so no onset is given. It is over 1 at the plasmon, so no clear window, in which it would stay under 1, opens there.", "At 633 nm, depending on the polarisation, the reflectance runs from 51 to 55%, a contrast of 5 points by the unrounded values.", "Between 0.5 and 5 eV, a small sphere of it in water absorbs with its most prominent peak at 3.74 eV, where its cross-section for each volume is 120 μm² per μm³ and ε is −2.3 + 2.2i for the polarisation that absorbs most. The sphere's plasmon needs ε₁ near −3.5 and a small ε₂.", "From 0.3 eV, the lowest energy that is looked at, to 0.92 eV, ε₁ is negative for one polarisation and positive for another, and that is the widest of several such stretches. But to count as hyperbolic it has to be larger in size than ε₂ in both, and no such range is 0.05 eV wide. Within that stretch it comes nearest at 0.31 eV, where ε is −31 + 78i at 37° from c and 17 + 64i along b."]}, "run_times": {"this_property": ["r²SCAN+rVV10 single point with independent-particle optics (8 atoms, 180 k-points, 186 bands, k·p interpolation between the k-points): 57 s on 16 vCPUs (Intel Xeon)."]}}